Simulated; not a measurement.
{"formula": "AcMg2NbN4", "space_group": "Pmn2_1", "property": "Bader charges", "method": {"name": "r²SCAN, with Bader's analysis of the density", "program": "our DFT code", "known_error": "In our tests on over 100 crystals, our DFT code's and VASP's mean charges of an element differed by 0.01 e in the median, and by about 0.3 e at most, in perchlorates, where our DFT code's match a calculation with all the electrons."}, "notes": ["A Bader charge is not an oxidation state: in a salt it's usually smaller, and in an alloy it also counts how the atoms share the space.", "Our own script averages the atoms' charges, and gives any maximum of the density on a bond between two like atoms of a non-metal or metalloid to those atoms.", "The values leave out spin–orbit coupling.", "The remaining notes are on the crystal's structure and ground state.", "The gap in r²SCAN is typically 20 to 30% too narrow, by our tests."], "values": {"mean_charges_e": {"Mg": 1.69, "Ac": 2.03, "Nb": 2.29, "N": -1.93}, "mean_basin_volumes_Å3": {"Mg": 5.5, "Ac": 23.9, "Nb": 12.0, "N": 19.1}}, "structure": {"cell": {"a": 7.59, "b": 5.842, "c": 5.569}, "sites": [["Mg", "4b", 0.2491, 0.1707, 0], ["Ac", "2a", 0, 0.3106, 0.4873], ["Nb", "2a", 0, 0.7007, 0.0045], ["N", "2a", 0, 0.3643, 0.9628], ["N", "2a", 0, 0.7305, 0.3538], ["N", "4b", 0.2086, 0.8423, 0.8687]], "relaxed_in": "r²SCAN", "starting_structure": "a calculated one from the Alexandria database"}, "ground_state": {"method": "r²SCAN", "program": "our DFT code", "energy_above_hull_meV_per_atom": 2, "magnetic_order": "none"}, "run_times": {"this_property": ["Our DFT code, r²SCAN single point with Bader charges (16 atoms, 160 k-points): 35 s on 4 vCPUs (Intel Xeon)."]}}